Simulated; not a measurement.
{"material": "amorphous Fe₆₅B₂₉P₆", "nominal_atomic_percent": {"B": 29.0, "Fe": 65.0, "P": 6.0}, "how_its_cells_were_made": "The learned potential PET-OMat-S 1.0 cooled 4 melts of about 100 atoms (starting temperature 2300 to 2500 K) at 64 to 68 K/ps, with its pressure corrected to DFT's, to 45% of their starting temperature, and then to 300 K in a few ps. VASP, in r²SCAN at one k-point, with collinear spin from a ferromagnetic start, then relaxed each glass's atoms and volume at 0 K. So fast a quench leaves more disorder than a real glass has, and the composition may really crystallise or unmix.", "cell": "Number 2 of 4. One cell's values scatter about the glass's.", "atoms_in_the_cell": {"B": 30, "Fe": 67, "P": 6}, "structure": {"method": "A learned potential's quench, relaxed in r²SCAN by VASP.", "cubic_cell_side_angstrom": 10.04, "positions_angstrom": {"B": [[3.77, 2.91, 2.35], [7.38, 5.6, 9.06], [1.93, 4.59, 6.8], [2.07, 7.48, 1.75], [7.88, 8.32, 0.62], [3.8, 1.13, 2.7], [4.09, 1.73, 5.7], [3.31, 3.79, 3.84], [2.32, 0.15, 3.12], [0.95, 9.01, 8.73], [6.74, 0.51, 7.28], [9.41, 9.51, 7.92], [5.03, 8.61, 2.65], [6.05, 6.06, 1.76], [7.9, 3.01, 6.05], [6.66, 1.16, 0.88], [0.39, 2.15, 7.58], [1.56, 8.63, 2.94], [3.85, 8.19, 5.54], [9.04, 6.06, 2.83], [5.33, 6.93, 3.08], [7.42, 4.33, 0.27], [2.83, 0.56, 6.02], [1.19, 0.77, 5.19], [3.07, 5.47, 4.15], [0.28, 4.8, 2.78], [4.53, 6.91, 9.03], [6.78, 3.85, 3.3], [9.53, 2.93, 8.81], [6.05, 9.3, 8.26]], "Fe": [[1.94, 2.55, 6.34], [5.1, 7.64, 7.12], [5.94, 9.26, 0.7], [0.3, 7.95, 6.89], [1.41, 4.34, 4.73], [2.73, 8.6, 7.42], [9.36, 9.77, 5.63], [3.41, 5.47, 8.11], [7.9, 6.29, 0.97], [5.86, 1.32, 8.94], [3.37, 9.27, 1.59], [8.26, 0.03, 1.58], [4.29, 8.98, 9.18], [8.43, 6.24, 7.38], [0.42, 6.23, 1.12], [8.47, 1.49, 7.43], [8.82, 4.41, 4.5], [4.49, 1.36, 0.78], [9.34, 7.78, 9.31], [1.65, 3.45, 8.55], [4.92, 9.96, 6.61], [4.81, 4.83, 2.89], [5.88, 2.44, 6.69], [0.39, 2.82, 3.2], [1.11, 0.38, 7.2], [9.7, 4.0, 6.97], [2.27, 7.55, 9.69], [5.57, 5.21, 10.0], [4.8, 6.24, 5.08], [4.08, 9.93, 4.31], [7.05, 5.89, 3.59], [3.62, 1.65, 7.86], [7.44, 3.65, 8.19], [2.51, 6.51, 5.93], [6.44, 4.24, 5.28], [7.06, 0.98, 5.24], [7.94, 2.03, 3.14], [6.59, 7.49, 9.16], [6.04, 3.16, 1.44], [5.97, 8.44, 4.7], [0.28, 0.32, 3.38], [9.51, 8.07, 2.35], [7.03, 8.01, 2.48], [3.87, 4.01, 5.87], [8.17, 2.38, 0.22], [0.61, 3.48, 0.76], [5.92, 0.48, 2.78], [0.97, 6.05, 8.13], [8.75, 7.4, 4.7], [5.16, 2.48, 4.02], [8.46, 4.17, 2.03], [2.33, 4.7, 2.24], [3.56, 3.53, 0.29], [1.08, 6.58, 3.62], [3.4, 7.48, 3.51], [7.64, 8.66, 6.98], [5.82, 5.4, 7.53], [9.29, 4.88, 9.42], [1.82, 8.87, 5.03], [9.7, 2.15, 5.37], [0.9, 9.23, 0.9], [0.08, 0.96, 9.38], [4.29, 7.04, 1.08], [2.07, 1.67, 1.54], [7.81, 9.89, 9.22], [2.53, 1.98, 4.12], [2.44, 0.35, 9.47]], "P": [[0.21, 5.97, 5.82], [2.03, 5.17, 10.03], [4.93, 3.51, 8.48], [8.05, 9.58, 3.77], [9.84, 1.49, 1.5], [6.89, 6.57, 5.81]]}}, "density": {"method": "The volume that VASP's r²SCAN gave after the learned potential's quench.", "known_error": "Against 31 measured amorphous metals it was 3% high on average, and its root-mean-square error in a change was 9%.", "g_per_cm3": 6.98}}